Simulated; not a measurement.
{"formula": "Zr6Si2P", "space_group": "P-62m", "property": "relaxed structure and formation energy", "method": {"name": "r²SCAN", "program": "dft", "known_error": "On alloys and other crystals with few anions or none in our tests, it missed measured formation enthalpies by 0.05 eV per atom and volumes by 1.5% on average. Its competing phases and elements may have used any of our builds. Put on one zero, their energies agreed within 0.13 meV per atom in nine of ten, but about one magnetic run in fifty ended in another state."}, "notes": ["A learned potential took the relaxation's first steps, and DFT finished it. No distortion of lower symmetry was looked for, except any that an order of spins or orbitals brings, so the crystal may be unstable against one.", "The hull is built from a list of measured and predicted phases of these elements, in the same method. Most of those were relaxed by a learned potential and then loosely by DFT, which in a few left the potential's cell as it was.", "In our tests the cohesive energies of 22 transition metals missed by 0.4 eV per atom on average, and a compound carries its elements' errors in proportion.", "The states at the Fermi level are averaged over about 0.1 eV.", "A label such as Zr1 counts that element's sites, in the structure's order.", "Our list of phases has no other structure of this formula, so none was compared."], "values": {"formation_energy_eV_per_atom": -0.932, "energy_above_hull_meV_per_atom": 17, "cohesive_energy_eV_per_atom": 6.14, "band_gap_eV": 0.0, "states_at_fermi_level_per_eV_per_atom": 0.26, "unenhanced_sommerfeld_coefficient_mJ_per_K2_per_mol_of_atoms": 0.61, "density_g_per_cm3": 6.04, "volume_Å3_per_atom": 19.39, "magnetic_order": "none", "dimensions_of_bonding": 3, "is_polar": false, "nearest_neighbours_Å": {"Zr–P": 2.65, "Zr–Si": 2.77}, "neighbours": {"Zr1": "2 P at 2.65 Å, 2 Si at 2.77 Å and 10 Zr (8 at 3.13 to 3.22 and 2 at 3.77 Å)", "Zr2": "4 Si at 2.92 Å, 1 P at 2.95 Å and 12 Zr (6 at 3.13 to 3.20 and 6 at 3.77 to 3.85 Å)", "Si": "9 Zr (3 at 2.77 and 6 at 2.92 Å)", "P": "9 Zr (6 at 2.65 and 3 at 2.95 Å) [PZr₉ tricapped trigonal prism]"}, "shortest_distances_of_other_pairs_Å": {"Si–Si": 3.77}, "lowest_mixture_of_other_formulas": [{"formula": "Zr2Si", "space_group": "I4/mcm", "share_of_atoms": 0.667, "formation_energy_eV_per_atom": -0.827, "structure_is_from": "the Materials Project"}, {"formula": "Zr7P4", "space_group": "C2/m", "share_of_atoms": 0.244, "formation_energy_eV_per_atom": -1.286, "structure_is_from": "the Materials Project"}, {"formula": "Zr3P", "space_group": "P4_2/n", "share_of_atoms": 0.089, "formation_energy_eV_per_atom": -0.944, "structure_is_from": "the Materials Project"}], "energy_above_that_mixture_meV_per_atom": 17}, "structure": {"cell": {"a": 7.31, "c": 3.771}, "sites": [["Zr", "3f", 0.2542, 0, 0], ["Zr", "3g", 0.5964, 0, 0.5], ["Si", "2c", "1/3", "2/3", 0], ["P", "1b", 0, 0, 0.5]], "relaxed_in": "r²SCAN", "before_relaxation": {"source": "a guess, made by putting other elements into a structure that a learned potential had relaxed, and scaling its cell", "space_group": "P-62m", "cell": {"a": 7.299, "c": 3.672}, "sites": [["Zr", "3f", 0.2555, 0, 0], ["Zr", "3g", 0.602, 0, 0.5], ["Si", "2c", "1/3", "2/3", 0], ["P", "1b", 0, 0, 0.5]]}}, "notes_on_the_results": {"notes": ["The formation energy is relative to ω-Zr (lower in r²SCAN than its usual form), diamond Si and black P (measured enthalpies usually start from red P or else from white P, which lies higher).", "No lower state came from starting with parallel spins."]}, "run_times": {"relaxation_and_ground_state": ["The learned potential PET-MAD, first guess at the structure, which DFT may not use (9 atoms): 16 s on 4 vCPUs (AMD EPYC).", "r²SCAN single point, 5 runs (9 atoms): from 8 s (54 k-points, spin-polarised) to 16 s (637 k-points) on 4 vCPUs (AMD EPYC), summing to 62 s.", "r²SCAN relaxation (9 atoms, 250 k-points, 6 steps): 17 s on 4 vCPUs (AMD EPYC).", "r²SCAN single point with band energies (9 atoms, 396 k-points, bands at 128 k-points): 8 s on 16 vCPUs (AMD EPYC).", "Together these used 8.5 vCPU-minutes."]}}